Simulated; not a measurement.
{"formula": "Na4BaSb2", "space_group": "R-3m", "property": "Mössbauer parameters", "of": {"nucleus": "121Sb"}, "method": {"name": "r²SCAN+rVV10", "program": "dft", "known_error": "In our tests its isomer shifts missed 16 measured ones by 0.5 mm/s on average, and its quadrupole couplings missed 83 measured ones of various elements, three of them Sb's, by 10% in the median."}, "notes": ["The parameters are for atoms at rest. Velocities are for the γ ray of 37.13 keV. The coupling is eQVzz, for the ground level's tabulated quadrupole moment Q of −543 mb (Stone, IAEA, INDC(NDS)-0833, 2021).", "The isomer shift is against InSb, from the density at the nucleus by a straight line that is fitted to the measured shifts of 16 sites. In our tests that line put InSb itself at +0.47 mm/s, and not at zero. How well it ranks similar crystals hasn't been tested.", "Spin–orbit coupling is left out, which can move the gradients at and beside Sb. In our tests it moved some heavy elements' by next to nothing, and Bi's in Bi₂Se₃ by over half.", "The remaining notes are on the crystal's structure and ground state.", "The gap in r²SCAN+rVV10 is typically 20 to 30% too narrow, by our tests.", "With spin–orbit coupling a gap in r²SCAN+rVV10 is usually too narrow, so it needn't be nearer the real one than the gap without."], "structure": {"cell": {"a": 5.267, "c": 27.175}, "sites": [["Na", "6c", 0, 0, 0.1376], ["Na", "6c", 0, 0, 0.418], ["Ba", "3a", 0, 0, 0], ["Sb", "6c", 0, 0, 0.2543]], "relaxed_in": "r²SCAN+rVV10", "starting_structure": "a calculated one from the Alexandria database"}, "values": {"sites": {"Sb": {"isomer_shift_mm_per_s": 1.26, "quadrupole_coupling_mm_per_s": -1.11, "Vzz_1e21_V_per_m2": 2.54, "asymmetry": 0, "Vzz_axis": "along c (towards a neighbouring Na)"}}}, "ground_state": {"method": "r²SCAN+rVV10", "program": "dft", "energy_above_hull_meV_per_atom": 13, "magnetic_order": "none"}, "notes_on_the_results": {"notes": ["By Löwdin's projections, Sb's valence shell holds 1.66 s and 4.52 p electrons, of which the p orbital along the axis of Vzz holds 1.51 electrons, and the two across it 1.51 each on average. These counts move charge from anions to cations, so they compare only between sites with like neighbours, and to about 0.03 electron. In our tests an imbalance of under 0.2 electron followed the gradient poorly. In a few test crystals an s electron was worth about −19 mm/s of shift, and a p electron +1."]}, "run_times": {"this_property": ["r²SCAN+rVV10 single point with electric field gradients (7 atoms, 196 k-points): 11 s on 4 vCPUs (Intel Xeon).", "r²SCAN+rVV10 single point (7 atoms, 196 k-points): 16 s on 4 vCPUs (Intel Xeon).", "Together these used 1.8 vCPU-minutes."]}}